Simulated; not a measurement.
{"material": "Two layers of ZrSe₂, antiparallel, with added electrons or holes", "series": ["Two layers of ZrSe₂, antiparallel: the density of added electrons changes"], "method": "Plane-wave PAW DFT in VASP, for free-standing layers, in r²SCAN+rVV10, rev-vdW-DF2, rev-vdW-DF2 with spin–orbit coupling and LDA at 380 eV and 24×24 k-points. Each method's structures were relaxed with no field or carriers, and their atoms are held, so only the electrons respond. Electrons are added, or for a negative density taken away, with Fermi–Dirac fillings at 300 K and a truncated Coulomb interaction. So their field is the same on both sides, as between two distant, equal gates. A point is null where that field would pull the electrons out into the vacuum. Energies are the electrons' free energies. There is no magnetism, and spin–orbit coupling only where it's named, though it can decide which valleys the carriers fill. VASP's BRMIX warning comes at the first mixing, since the runs start from neutral atoms. At −3, −1, −0.3, +0.3, +1 and +3×10¹³ electrons/cm² the carriers can fill light pockets, so all but the energies are from 42×42 k-points. Each layer's type of structure is assumed, and it may never have been made in that form. The FFT grids are set by hand, so that compared runs share them, and VASP warns wherever one is under its accurate size.", "definitions": "A stacking's letters are its planes' sites from the bottom, with capitals for the anions and a space between layers. Two layers are parallel if the sites run the same way from the first plane of each to its second. In the eclipsed stacking the facing anions lie over each other, and the hollow ones are a third and two thirds of the cell's long diagonal from it. The bridge lies midway between the hollows. The second hollow is the first's mirror image, with the opposite steps. The potential's step is the electrostatic potential in the vacuum above less that below, and so is positive where the dipole points up. With carriers, each side's sloping potential is carried on to the plane midway between the outermost atoms. Each list runs over the stated points.", "known_errors": ["Against measurements, r²SCAN+rVV10's mean absolute error, as a share of their mean, is 38% for the steps of MoS₂'s and WSe₂'s bilayers with up to 5×10¹² carriers/cm² (Deb et al., arXiv:2206.12215; 9 values, mostly too high; 82% in changes between like cases, with 8 of 13 the right way; mark missed). The marks are our own, and were set beforehand. In rev-vdW-DF2 with spin–orbit coupling the error is 52%, with 13 of those changes the right way. Those devices had one gate, where this calculation has two, and their authors warn that the probe underestimates the step under a gate.", "With the atoms held, the lattice's own response is missing."], "added_electrons_1e13_per_cm2": [-3, -1, -0.3, 0, 0.3, 1, 3], "first hollow (AbC AcB)": {"potential's_step_mV": {"r²SCAN+rVV10": [29.2, 37.8, 51.6, 64.2, 44.7, 25.7, 13.5], "LDA": [70.8, 89.8, 108.5, 112.0, 100.8, 68.3, 38.0]}, "carriers'_share_on_each_layer_from_the_bottom": {"r²SCAN+rVV10": [[0.56, 0.44], [0.63, 0.37], [0.7, 0.3], null, [0.18, 0.82], [0.31, 0.69], [0.42, 0.58]], "LDA": [[0.62, 0.38], [0.72, 0.28], [0.77, 0.23], null, [0.05, 0.95], [0.13, 0.87], [0.3, 0.7]]}, "Fermi_level_over_the_carriers'_band_edge_meV": {"r²SCAN+rVV10": [-106.0, -38.0, 9.0, null, -54.0, -25.0, 6.0], "LDA": [-149.0, -58.0, -3.0, null, -46.0, -13.0, 19.0]}}, "energies_meV_per_cell": {"the bridge over the first hollow (AbC AcB)": {"r²SCAN+rVV10": [12.77, 13.03, 13.06, 13.08, 13.08, 13.01, 12.69], "LDA": [11.86, 12.03, 12.0, 12.02, 12.06, 12.08, 11.81]}}, "r²SCAN+rVV10_structure_of_the_first_hollow": {"cell_A": [[3.2835, -1.8957, 0.0], [3.2835, 1.8957, 0.0], [0.0, 0.0, 24.0]], "fractional_positions": {"Se": "0.0000 0.0000 0.3033; 0.6667 0.6667 0.4341; 0.0000 0.0000 0.5659; 0.3333 0.3333 0.6967", "Zr": "0.3333 0.3333 0.3687; 0.6667 0.6667 0.6313"}}, "run_times": ["r²SCAN+rVV10 relaxation in VASP, 3 runs (3 to 6 atoms): 80 to 293 s each on 8 vCPUs (AMD EPYC).", "r²SCAN+rVV10 relaxation in VASP (6 atoms): 244 s on 16 vCPUs (AMD EPYC).", "r²SCAN+rVV10 single point with carriers in VASP, 20 runs (6 atoms): 93 to 426 s each on 32 vCPUs (AMD EPYC, Intel Xeon).", "rev-vdW-DF2 relaxation in VASP, 3 runs (3 to 6 atoms): 64 to 290 s each on 8 vCPUs (AMD EPYC).", "rev-vdW-DF2 single point with carriers in VASP, 7 runs (6 atoms): 85 to 116 s each on 16 vCPUs (AMD EPYC).", "rev-vdW-DF2 single point with carriers in VASP, 13 runs (6 atoms): 83 to 213 s each on 32 vCPUs (AMD EPYC, Intel Xeon).", "rev-vdW-DF2 single point with carriers and spin–orbit coupling in VASP, 20 runs (6 atoms): 202 to 1,300 s each on 32 vCPUs (AMD EPYC, Intel Xeon).", "LDA relaxation in VASP, 3 runs (3 to 6 atoms): 53 to 390 s each on 8 vCPUs (AMD EPYC, Intel Xeon).", "LDA single point with carriers in VASP, 7 runs (6 atoms): 57 to 99 s each on 16 vCPUs (AMD EPYC, Intel Xeon).", "LDA single point with carriers in VASP, 13 runs (6 atoms): 60 to 212 s each on 32 vCPUs (AMD EPYC, Intel Xeon)."]}